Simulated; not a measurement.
{"formula": "BaAgTaSe4", "space_group": "P2_1/m", "property": "effective masses", "method": {"name": "r²SCAN+rVV10 without spin–orbit coupling or phonons, as the bare bands' conductivity masses, averaged over each edge's carriers at 300 K", "program": "The DFT code and BoltzTraP2 26.3.1"}, "notes": ["A carrier's mass is the harmonic mean over directions.", "The distance to the next band is the least at one k-point, among the states within 0.1 eV of the edge.", "Spin–orbit coupling on its heavy atoms can change the masses markedly.", "Coordinates of k are in the reciprocal axes of the conventional cell.", "The remaining notes are on the crystal's structure and ground state.", "r²SCAN+rVV10 puts Cu's and Ag's filled d levels too high, so such a compound's gap is typically 0.6 to 1.1 eV too narrow, and can close."], "caution": "Some of these results are doubtful; see the notes after them.", "structure": {"cell": {"a": 6.285, "b": 7.486, "c": 8.833, "beta": 104.79}, "sites": [["Ag", "2e", 0.2003, 0.25, 0.3588], ["Ba", "2e", 0.2637, 0.25, 0.921], ["Ta", "2e", 0.6982, 0.25, 0.3106], ["Se", "2e", 0.8561, 0.25, 0.087], ["Se", "2e", 0.9583, 0.25, 0.5595], ["Se", "4f", 0.4589, -0.0043, 0.2731]], "relaxed_in": "r²SCAN+rVV10", "starting_structure": "a calculated one from the Alexandria database"}, "values": {"electron_mass_mₑ": 3.0, "electron_masses_by_direction_mₑ": {"at 17° from the normal to the ab plane": 1.9, "along b": 3.6, "at 17° from a": 5.4}, "electron_density_of_states_mass_mₑ": 5.3, "effective_density_of_conduction_states_at_300_K_per_cm3": 3e+20, "conduction_bottom_at": "near k = (0.29, 0, −0.32)", "distance_to_the_next_conduction_band_eV": 0.0, "hole_mass_mₑ": 1.3, "hole_masses_by_direction_mₑ": {"normal to the bc plane": 0.84, "along b": 1.2, "along c": 3.5}, "hole_density_of_states_mass_mₑ": 1.7, "effective_density_of_valence_states_at_300_K_per_cm3": 5.4e+19, "valence_top_at": "zone-boundary point k = (0.5, 0, 0)", "distance_to_the_next_valence_band_eV": 0.05}, "ground_state": {"method": "r²SCAN+rVV10", "program": "dft", "energy_above_hull_meV_per_atom": 59, "magnetic_order": "none"}, "notes_on_the_results": {"on_the_method": {"known_error": "We have no test on bands as narrow as its electrons', whose masses depend strongly on the functional, and whose real carriers often hop as small polarons, while in our tests the holes' masses of nine semiconductors were 13% off HSE06's."}}, "run_times": {"this_property": ["r²SCAN+rVV10 single point with band energies, 5 runs (14 atoms, 24 k-points): from 11 s (bands at 48 k-points) to 33 s (bands at 320 k-points) on 16 vCPUs (AMD EPYC), summing to 2.1 min.", "r²SCAN+rVV10 single point with band energies, 2 runs (14 atoms, 24 k-points): 15 s (bands at 1 k-point) and 21 s (bands at 16 k-points) on 4 vCPUs (AMD EPYC).", "BoltzTraP2, band interpolation and Boltzmann transport (14 atoms, 8 bands, 564 irreducible k-points): 25 s on 4 vCPUs (AMD EPYC).", "Together these used 37 vCPU-minutes."]}}